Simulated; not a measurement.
{"formula": "Ca2ICl3", "space_group": "C2/m", "property": "band gap", "method": {"name": "HSE06, without phonons or spin–orbit coupling, but for the values that name the coupling", "program": "dft"}, "notes": ["The change that spin–orbit coupling makes to the gap is from HSE06 made self-consistent with it.", "Coordinates of k are in the reciprocal axes of the conventional cell."], "caution": "The crystal's structure or ground state is in some doubt; see the notes after the results.", "structure": {"cell": {"a": 14.465, "b": 4.19, "c": 14.397, "beta": 121.17}, "sites": [["Ca", "4i", 0.26, 0, 0.1288], ["Ca", "4i", 0.2437, 0, 0.6175], ["I", "4i", 0.102, 0, 0.2153], ["Cl", "4i", 0.1355, 0, 0.7271], ["Cl", "4i", 0.3636, 0, 0.5173], ["Cl", "4i", 0.3542, 0, 0.0071]], "relaxed_in": "r²SCAN+rVV10", "starting_structure": "a calculated one from the Alexandria database"}, "values": {"band_gap_eV": 5.3, "gap_type": "indirect, but nearly direct", "valence_top_at": "zone-boundary point k = (1, 0, −0.5)", "conduction_bottom_at": "zone-boundary point k = (1, 0, −1)", "least_direct_gap_eV": 5.31, "least_direct_gap_at": "zone-boundary point k = (1, 0, −1)", "band_gap_with_spin_orbit_eV": 5.13, "gap_type_with_spin_orbit": "indirect", "least_direct_gap_with_spin_orbit_eV": 5.16}, "ground_state": {"method": "r²SCAN+rVV10", "program": "dft", "energy_above_hull_meV_per_atom": 38, "band_gap_eV": 4.53, "band_gap_with_spin_orbit_eV": 4.38, "magnetic_order": "none"}, "notes_on_the_results": {"notes": ["At their nearest, the two edges' k-points lie 0.26 Å⁻¹ apart.", "The remaining notes are on the crystal's structure and ground state.", "The crystal's relaxation moved far from the starting structure."], "on_the_method": {"known_error": "In our tests on ten ionic halides to which it gave 4 to 6 eV, HSE06 was 1.1 to 2.6 eV narrower than the measured band gap."}}, "run_times": {"this_property": ["HSE06 single point with band energies, 2 runs (12 atoms): 17 s (15 k-points, bands at 2 k-points) and 20 s (24 k-points, bands at 3 k-points) on 16 vCPUs (Intel Xeon).", "HSE06+SOC single point with band energies (12 atoms, 15 k-points, bands at 2 k-points): 3.1 min on 16 vCPUs (Intel Xeon).", "Together these used 59 vCPU-minutes."]}}